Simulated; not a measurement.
{"property": "binding energies and charge levels of a defect pair", "host": "zinc-blende GaSb", "formula": "GaSb", "space_group": "F-43m", "defect": "Ga on a site of Sb next to Si on a site of Sb", "symbol": "Ga_Sb–Si_Sb", "method": "The defects' values and the gaps are calculated by DFT, and not measured. The main ones are the hybrid HSE06's, with r²SCAN's beside them where those were obtained. The program is the DFT code, a plane-wave PAW code, at 420 eV, with one mean-value k-point in each supercell. In every functional the cell is held at r²SCAN's lattice, and the host's sites and the distances between them are r²SCAN's. At each charge r²SCAN relaxed many starts in the small cell (sites, bonds made or broken, spins and random moves), and the best of those in the main cell. HSE06 then relaxed the best few at the charges that might be stable, with further starts where a carrier might settle on one atom. In the main cell the lowest states' energies add r²SCAN's change from that k-point to a 2×2×2 mesh. Charged cells have Kumagai and Oba's correction (Phys. Rev. B 89, 195205), by our own code, with the static permittivity. Band edges are the perfect crystal's in the same functional, a hybrid's from a coarse mesh plus r²SCAN's change to a fine one, and they aren't shifted to the measured gap. As a check of the size, r²SCAN's lowest structures were relaxed again in the large cell. There is no spin–orbit coupling, dispersion term or vibrational energy. Each run's spin is collinear and fixed. Open shells with no net spin were tried only on dangling bonds in a covalent crystal, or where some moments had turned over by themselves. Holes on separate anions were mostly tried only with parallel spins, so their net spin is undecided.", "known_error": "Against 60 measured levels of pairs, most of them in Si and none a deep one in an oxide, this method's HSE06 missed by 0.09 eV on average and by at most 0.42, so close levels or spins may be in the wrong order, and 14 of the 60 came out metastable or at or beyond a band's edge. Against 18 measured binding energies HSE06 missed by 0.21 eV on average and by at most 0.74, nearly always binding too strongly. Other functionals' values weren't checked against measurements. Levels in wide-gap oxides and nitrides are probably less sure, since they move with the share of exact exchange. The large cell moved about 95% of r²SCAN's levels and bindings by 0.09 eV or less, though it tends to move a layered host's further. Searching 61 defects again, with three times the random moves, found a lower state in HSE06 for 5 of them, by 0.2 to 0.5 eV, and at 7 of 183 stable charges.", "definitions": "The two parts are nearest neighbours of their kinds of site, and an interstitial lies beside its partner or on an atom beside it. A binding energy is the separate parts' energy less the pair's, so it's positive where they attract. At a fixed charge the parts share it in the cheapest way that their counted states allow, which may leave a hole (h⁺) or an electron (e⁻) to the crystal. At a given Fermi level each has its own stable charge, and electrons come and go at that level. A neutral defect is the lowest of its neutral state and its charged ones with their carriers given to the crystal, at the band's edge or self-trapped. Each charge has the lowest sites, shape and spin that were found for it, so a level may join states on unlike sites. Levels are thermodynamic. Stable charges, structures and unlabelled values are HSE06's. A level at or just beyond an edge is of a localised state, and may lie inside the real gap, above all where HSE06's is too narrow. Another functional's values are for the same charges, from its own valence band, and may lie outside its own gap. They're left out where no such state was obtained in it, or its lowest isn't counted. A state isn't counted if a carrier has over 30% of its weight spread on the far half of the atoms, so shallow, hydrogen-like levels are missing, and such a donor or acceptor shows as charged across the gap. Nor is one in which the host breaks down at an extreme charge, by joining its anions with more holes than the parts bring or by further atoms leaving their sites, though most that have a milder charge's shape do count, as do most pairs with v_O at +2. Such states weren't searched in full. A state's energy is its cell's less the perfect cell's, with its electrons exchanged at the valence band's top and no reservoir for its atoms. Its nearest atoms are in Å from its middle. An atom's moment is the spin in its share of the cell, which can be a neighbour's dangling bond's. A small v is a vacancy.", "notes_with_values_in_HSE06_unless_they_name_another_method": ["Some of these results are doubtful; see the notes after them."], "band_gap_eV": {"HSE06": 0.76, "r2SCAN": 0.41}, "binding_energies": {"at_fixed_charge": [{"reaction": "Ga_Sb(0) + Si_Sb(-1) → Ga_Sb–Si_Sb(-1)", "binding_eV": {"HSE06": 0.03}}, {"reaction": "Ga_Sb(-1) + Si_Sb(-1) → Ga_Sb–Si_Sb(-2)", "binding_eV": {"HSE06": -0.26}}, {"reaction": "Ga_Sb(-2) + Si_Sb(-1) → Ga_Sb–Si_Sb(-3)", "binding_eV": {"HSE06": -0.45, "r2SCAN": -0.43, "r2SCAN_in_the_large_cell": -0.43}}], "by_fermi_level_in_HSE06": [{"fermi_level": "the valence band's top", "reaction": "Ga_Sb(0) + Si_Sb(-1) → Ga_Sb–Si_Sb(-1)", "binding_eV": {"HSE06": 0.03}}, {"fermi_level": "mid-gap", "reaction": "Ga_Sb(-2) + Si_Sb(-1) → Ga_Sb–Si_Sb(-2) + e⁻", "binding_eV": {"HSE06": -0.41}}, {"fermi_level": "the conduction band's bottom", "reaction": "Ga_Sb(-2) + Si_Sb(-1) → Ga_Sb–Si_Sb(-3)", "binding_eV": {"HSE06": -0.45}}], "between_neutral_defects_in_HSE06": {"binding_eV": {"HSE06": 0.03}, "with_their_carriers_in_the_crystal": ["Ga_Sb–Si_Sb(-1)", "Si_Sb(-1)"]}, "further_apart_in_r2SCAN": {"charge": -3, "about": "Some pairings beyond nearest neighbours, on the nearest pair's kinds of site, each relaxed once at its spin, with no search. A negative energy means that it's bound more strongly.", "pairings": [{"sites_apart_Å": 6.13, "energy_above_the_nearest_pair_eV": {"r2SCAN": -0.13}}]}}, "stable_charges_in_HSE06": [-1, -2, -3], "charge_transition_levels": [{"transition": "(-1/-2)", "above_valence_band_eV": {"HSE06": 0.38, "r2SCAN": 0.23, "r2SCAN_in_the_large_cell": 0.17}, "below_conduction_band_in_HSE06_eV": 0.38}, {"transition": "(-2/-3)", "above_valence_band_eV": {"HSE06": 0.41, "r2SCAN": 0.3, "r2SCAN_in_the_large_cell": 0.31}, "below_conduction_band_in_HSE06_eV": 0.34}], "parts_alone": {"Ga_Sb": {"stable_charges_in_HSE06": [0, -1, -2], "charge_transition_levels": [{"transition": "(0/-1)", "above_valence_band_eV": {"HSE06": 0.09}, "below_conduction_band_in_HSE06_eV": 0.67}, {"transition": "(-1/-2)", "above_valence_band_eV": {"HSE06": 0.23}, "below_conduction_band_in_HSE06_eV": 0.53}]}, "Si_Sb": {"stable_charges_in_HSE06": [-1], "charge_transition_levels": []}}, "states": [{"method": "HSE06, with r²SCAN's change to the finer mesh in its energy", "charge": -1, "stable_for_fermi_levels_eV": [0.0, 0.38], "net_spin_μB": 0, "structure": "One Ga lies 0.38 Å from a 4-fold site of Sb, with 3 Ga at 2.44 Å. One Si lies on a 4-fold site of Sb, with 4 Ga at 2.40 to 2.47 Å. Those two atoms are 4.67 Å apart.", "energy_eV": {"HSE06": 8560.513}, "of_which_Kumagai_Oba_correction_eV": 0.125, "nearest_atoms": ["Ga 0.07 1.65 1.65", "Si -0.07 -1.65 -1.65", "Ga -1.75 -0.44 -0.45", "Ga 1.29 -0.20 -3.06", "Ga 1.29 -3.06 -0.19", "Ga -1.67 2.87 2.87", "Ga 1.29 -0.08 2.87", "Ga 1.28 2.84 -0.10", "Ga -1.57 -3.04 -3.04"], "next_state_found": {"method": "HSE06, with r²SCAN's change to the finer mesh in its energy", "higher_by_eV": {"HSE06": 0.19}, "net_spin_μB": 2, "structure": "One Ga lies on a 4-fold site of Sb, with 4 Ga at 2.44 to 2.61 Å. One Si lies on a 4-fold site of Sb, with 4 Ga at 2.43 to 2.45 Å. Those two atoms are 4.27 Å apart. Its largest moments, in μB, are 0.29 on Ga, 0.17 on Ga and 0.11 on Ga."}}, {"method": "HSE06, with r²SCAN's change to the finer mesh in its energy", "charge": -2, "stable_for_fermi_levels_eV": [0.38, 0.41], "net_spin_μB": 1, "structure": "One Ga lies on a 4-fold site of Sb, with 4 Ga at 2.45 to 2.64 Å. One Si lies on a 4-fold site of Sb, with 4 Ga at 2.43 to 2.45 Å. Those two atoms are 4.31 Å apart. Its largest moments, in μB, are 0.20 on Ga and 0.19 on Ga.", "energy_eV": {"HSE06": 8560.889}, "of_which_Kumagai_Oba_correction_eV": 0.388, "nearest_atoms": ["Ga -0.01 1.52 1.53", "Si 0.01 -1.52 -1.53", "Ga 1.42 -0.13 -2.94", "Ga 1.41 -2.94 -0.12", "Ga -1.34 -0.08 -0.09", "Ga -1.42 -2.93 -2.92", "Ga -1.49 2.90 2.92", "Ga 1.39 0.06 2.91", "Ga 1.38 2.89 0.03"]}, {"method": "HSE06, with r²SCAN's change to the finer mesh in its energy", "charge": -3, "stable_for_fermi_levels_eV": [0.41, 0.76], "net_spin_μB": 0, "structure": "One Ga lies on a 4-fold site of Sb, with 4 Ga at 2.44 to 2.45 Å. One Si lies on a 4-fold site of Sb, with 4 Ga at 2.42 to 2.44 Å. Those two atoms are 4.24 Å apart.", "energy_eV": {"HSE06": 8561.304}, "of_which_Kumagai_Oba_correction_eV": 0.762, "nearest_atoms": ["Ga -0.01 1.50 1.50", "Si 0.01 -1.50 -1.50", "Ga -1.35 -2.92 -2.91", "Ga 1.45 -0.12 -2.88", "Ga 1.45 -2.89 -0.11", "Ga -1.36 2.93 2.95", "Ga 1.46 2.93 0.16", "Ga -1.22 -0.02 0.00", "Ga 1.44 0.15 2.94"]}], "search": {"charges_tried": [-5, -4, -3, -2, -1, 0, 1], "r2SCAN_relaxations_in_the_small_cell": 236, "r2SCAN_relaxations_in_the_main_cell": 18, "HSE06_relaxations": 9}, "host_crystal": {"lattice": "relaxed in r²SCAN", "primitive_cell_Å": ["3.0663 -3.0663 0.0000", "-3.0662 0.0000 -3.0659", "3.0663 3.0663 0.0000"], "atoms_Å": ["Ga 3.0663 3.0663 0.0000", "Sb 1.5332 -1.5332 -1.5330"], "static_permittivity_in_r2SCAN_xx_yy_zz": [16.8, 16.8, 16.8], "supercells": {"small": {"atoms": 64, "nearest_image_Å": 12.3}, "main": {"atoms": 216, "nearest_image_Å": 18.4, "matrix": [[3, 6, 3], [3, 0, 3], [3, 0, -3]], "k_point": [0.23, -0.23, -0.25]}, "large": {"atoms": 384, "nearest_image_Å": 24.5}}}, "notes_on_the_results": {"notes_with_values_in_HSE06_unless_they_name_another_method": ["Ga_Sb(0) has another spin within 0.1 eV, so its spin is undecided.", "Ga_Sb(0) is at one k-point alone, with no change to the finer mesh.", "Ga_Sb(-1) is at one k-point alone, with no change to the finer mesh."]}, "run_times": ["search of many r²SCAN relaxations, four at a time, in the small cell, 11 runs (64 atoms): 566 to 2,633 s each on 16 vCPUs (AMD EPYC, Intel Xeon).", "r²SCAN relaxation, in the main cell, 20 runs: 6 to 16 s each on one H100.", "HSE06 band edges, in the primitive cell (2 atoms): 10 s on 32 vCPUs (AMD EPYC).", "r²SCAN band edges, in the primitive cell, 2 runs (2 atoms): 6 to 26 s each on 32 vCPUs (AMD EPYC).", "HSE06 relaxation, in the main cell, 10 runs: 19 to 80 s each on one H100.", "r²SCAN single point, in the main cell on 2×2×2 k-points, 15 runs: 12 to 25 s each on one H100.", "r²SCAN single point, in the main cell, 4 runs: 5 to 9 s each on one H100.", "r²SCAN relaxation, in the large cell, 4 runs: 14 to 38 s each on one H100."]}